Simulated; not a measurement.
{"title": "The residual resistivity of amorphous Mo65Al35", "composition, at.%": {"Mo": 65.0, "Al": 35.0}, "series": ["The residual resistivity of amorphous Mo–Al"], "method": "The Kubo–Greenwood formula, summed by our own script on the levels and velocities of plane-wave PAW DFT in VASP 6.6.1, in r²SCAN, PBEsol and LDA, all on structures that PBEsol relaxed at 400 eV on 2×2×2 k-points. Each method has one self-consistent run on each cell, on 8 other inequivalent k-points, at 400 eV, with a Gaussian smearing of 0.1 eV and the PBE PAW datasets Al and Mo. The runs have no spin, and no moments were tried. A periodic cell conducts perfectly by itself, so each one's conductivity, as a mean over directions, was summed with an added scattering rate η of 0.1 to 0.5 eV (a Lorentzian's half width), and fitted to 1/(ρ + aη) + cη. The result is the cells' mean ρ, and the extrapolation is our own. The atoms are at rest, so it leaves out phonons, as well as grain boundaries, surfaces, spin–orbit coupling and localisation beyond the cell.", "structures found by": "Three glasses of 140 atoms in a cube were quenched on the learned potential PET-MAD-XS, which has no spin, with every mass set to 40 u. Each random packing was held at 4200 K for 4 ps, cooled to 1260 K at a fixed volume, in 20 ps, and then further at zero pressure. The learned potential PET-MAD relaxed its atoms, and PBEsol then relaxed those and its volume. That is a far faster quench than any real one, and a deposited film may be less dense, differently ordered, partly crystalline or of several phases.", "our tests": "We haven't tested the size of the glass's cell, or the speed of its quench.", "lab check": "This method missed its lab check on glasses. r²SCAN (or PBEsol, for one with moments) was off by a factor of 1.5 on average, where our limit for passing is 1.35, against the measured resistivities of 14 amorphous alloys of transition metals with Si, Al or N. It was too low for 12 of them, and sevenfold too low for the richest in Si. It also put two of Ti with Si in the wrong order, among three pairs that differ only in composition. All were of two elements, only one had N, and none had Cu, Ru, Rh, Ir, B, C, O or two transition metals.", "results": {"r²SCAN": {"the residual resistivity, in µΩ·cm": 161, "the same from each cell alone, µΩ·cm": [158, 157, 168], "the same from η of 0.2 to 0.6 eV, µΩ·cm": 158, "states at the Fermi level, per eV and atom": 0.59}, "PBEsol": {"the residual resistivity, in µΩ·cm": 153, "the same from each cell alone, µΩ·cm": [153, 149, 157], "the same from η of 0.2 to 0.6 eV, µΩ·cm": 150, "states at the Fermi level, per eV and atom": 0.64}, "LDA": {"the residual resistivity, in µΩ·cm": 152, "the same from each cell alone, µΩ·cm": [152, 148, 155], "the same from η of 0.2 to 0.6 eV, µΩ·cm": 149, "states at the Fermi level, per eV and atom": 0.65}}, "the methods' range, as % of their mean": 6, "each element's rough share of the states at the Fermi level within the atoms' spheres, in r²SCAN, %": {"Mo": 97, "Al": 3}, "the relaxed cells, in PBEsol": {"density, g/cm³": 7.75, "shortest and typical distance from an atom of the first element to the nearest of the second, Å": {"Al–Al": [2.46, 2.63], "Al–Mo": [2.48, 2.61], "Mo–Mo": [2.39, 2.54]}}, "the first cell": {"vectors, Å": [[12.905, 0.0, 0.0], [0.0, 12.905, 0.0], [0.0, 0.0, 12.905]], "atoms, Å": [["Al", 12.84, 12.84, 5.05], ["Al", 12.57, 2.79, 8.46], ["Al", 4.02, 0.26, 7.59], ["Al", 10.38, 4.48, 8.8], ["Al", 5.75, 3.57, 0.69], ["Al", 5.38, 6.91, 4.74], ["Al", 9.39, 1.74, 12.22], ["Al", 4.69, 9.57, 11.55], ["Al", 11.1, 6.28, 4.71], ["Al", 7.06, 10.01, 8.01], ["Al", 10.54, 2.61, 6.81], ["Al", 11.61, 2.84, 11.38], ["Al", 2.05, 5.72, 2.07], ["Al", 2.55, 2.21, 9.06], ["Al", 11.28, 11.48, 3.32], ["Al", 8.97, 0.64, 7.23], ["Al", 11.54, 9.67, 10.39], ["Al", 8.19, 5.93, 8.82], ["Al", 8.45, 7.52, 0.38], ["Al", 2.76, 10.71, 0.28], ["Al", 4.21, 8.45, 6.54], ["Al", 0.91, 10.6, 3.84], ["Al", 9.34, 2.23, 2.79], ["Al", 3.03, 1.82, 5.81], ["Al", 0.87, 5.02, 4.8], ["Al", 9.21, 12.61, 2.35], ["Al", 10.46, 5.61, 0.39], ["Al", 8.98, 9.45, 6.43], ["Al", 2.87, 3.35, 3.79], ["Al", 4.77, 6.47, 10.73], ["Al", 11.29, 0.47, 0.44], ["Al", 8.39, 3.88, 0.76], ["Al", 3.9, 12.21, 11.46], ["Al", 7.1, 9.8, 0.22], ["Al", 0.68, 5.59, 9.04], ["Al", 2.61, 1.56, 11.56], ["Al", 2.38, 12.54, 9.55], ["Al", 12.61, 7.47, 6.4], ["Al", 0.52, 7.75, 10.95], ["Al", 12.03, 5.54, 11.18], ["Al", 4.28, 7.34, 2.3], ["Al", 7.09, 2.68, 11.27], ["Al", 0.64, 1.69, 0.44], ["Al", 4.93, 1.32, 2.44], ["Al", 11.12, 10.92, 0.09], ["Al", 2.18, 6.61, 7.09], ["Al", 8.81, 7.71, 4.48], ["Al", 6.59, 4.51, 6.66], ["Al", 10.52, 11.43, 6.04], ["Mo", 2.05, 8.94, 2.16], ["Mo", 10.99, 8.24, 12.65], ["Mo", 1.92, 0.86, 3.27], ["Mo", 0.57, 3.14, 2.81], ["Mo", 10.75, 12.53, 10.81], ["Mo", 11.1, 3.12, 1.16], ["Mo", 3.21, 4.94, 9.11], ["Mo", 5.76, 7.55, 0.05], ["Mo", 5.0, 8.71, 8.98], ["Mo", 5.07, 6.26, 7.98], ["Mo", 9.2, 4.9, 6.23], ["Mo", 9.16, 9.83, 11.51], ["Mo", 0.19, 7.07, 0.67], ["Mo", 7.35, 5.44, 4.28], ["Mo", 2.92, 0.37, 0.91], ["Mo", 11.27, 9.54, 7.71], ["Mo", 12.04, 4.87, 6.84], ["Mo", 10.01, 7.11, 6.96], ["Mo", 0.21, 1.01, 10.19], ["Mo", 4.32, 3.66, 11.18], ["Mo", 4.78, 11.19, 9.28], ["Mo", 2.86, 6.95, 4.45], ["Mo", 9.68, 6.89, 10.92], ["Mo", 5.09, 1.37, 12.51], ["Mo", 4.69, 3.12, 7.88], ["Mo", 0.32, 4.32, 0.31], ["Mo", 5.22, 1.38, 9.8], ["Mo", 8.8, 10.63, 4.05], ["Mo", 5.35, 2.9, 4.82], ["Mo", 4.65, 4.84, 2.91], ["Mo", 1.76, 8.85, 5.54], ["Mo", 6.8, 12.66, 8.46], ["Mo", 8.29, 2.77, 5.3], ["Mo", 4.24, 5.56, 0.29], ["Mo", 9.29, 9.82, 1.73], ["Mo", 11.13, 3.59, 4.36], ["Mo", 6.74, 5.86, 1.83], ["Mo", 7.84, 0.14, 10.69], ["Mo", 11.51, 7.12, 8.97], ["Mo", 11.93, 1.17, 2.87], ["Mo", 12.15, 5.34, 2.51], ["Mo", 3.5, 11.57, 2.68], ["Mo", 0.49, 9.65, 12.7], ["Mo", 2.67, 10.59, 7.8], ["Mo", 6.59, 9.25, 5.2], ["Mo", 7.02, 10.71, 10.58], ["Mo", 0.86, 12.19, 11.89], ["Mo", 10.53, 7.46, 2.34], ["Mo", 6.28, 1.44, 6.66], ["Mo", 7.57, 11.79, 5.89], ["Mo", 9.27, 4.29, 11.16], ["Mo", 9.06, 8.59, 9.01], ["Mo", 11.65, 0.24, 7.67], ["Mo", 6.17, 4.43, 9.53], ["Mo", 3.79, 4.84, 6.0], ["Mo", 5.15, 11.08, 6.5], ["Mo", 7.33, 0.73, 3.99], ["Mo", 7.09, 8.01, 10.7], ["Mo", 7.0, 8.51, 2.61], ["Mo", 2.87, 3.27, 0.85], ["Mo", 11.21, 9.07, 4.77], ["Mo", 2.51, 11.94, 5.51], ["Mo", 4.84, 12.76, 4.77], ["Mo", 10.18, 0.73, 4.79], ["Mo", 6.6, 11.51, 2.69], ["Mo", 4.26, 9.52, 4.08], ["Mo", 2.82, 8.0, 12.72], ["Mo", 1.26, 3.6, 10.88], ["Mo", 1.21, 0.53, 7.4], ["Mo", 0.59, 11.91, 1.61], ["Mo", 8.49, 11.99, 12.87], ["Mo", 10.07, 1.64, 9.5], ["Mo", 7.34, 1.2, 1.02], ["Mo", 6.98, 3.25, 2.94], ["Mo", 7.13, 7.44, 6.86], ["Mo", 7.96, 2.88, 8.39], ["Mo", 2.14, 10.06, 10.54], ["Mo", 9.54, 11.28, 8.93], ["Mo", 0.35, 7.53, 3.58], ["Mo", 0.09, 2.42, 5.58], ["Mo", 2.8, 7.68, 9.56], ["Mo", 1.73, 3.86, 7.19], ["Mo", 9.38, 4.93, 3.07], ["Mo", 0.09, 11.42, 9.08], ["Mo", 0.78, 8.68, 8.47], ["Mo", 2.17, 5.74, 11.71], ["Mo", 12.13, 9.4, 2.07], ["Mo", 0.29, 10.71, 6.52], ["Mo", 5.55, 11.92, 0.46], ["Mo", 7.06, 5.46, 11.82], ["Mo", 4.8, 9.63, 1.46]]}, "run_times": ["melting and quenching, on the learned potential PET-MAD-XS, 3 runs (140 atoms): 721 to 1,483 s each on 4 vCPUs (AMD EPYC).", "relaxations with the learned potential PET-MAD, and not DFT, 3 runs (140 atoms): 40 to 64 s each on 4 vCPUs (AMD EPYC).", "PBEsol relaxation, in VASP, 7 runs (140 atoms): 640 to 3,648 s each on 32 vCPUs (AMD EPYC).", "r²SCAN single point with optical matrix elements, in VASP, 3 runs (140 atoms): 1,149 to 1,258 s each on 32 vCPUs (AMD EPYC, Intel Xeon).", "PBEsol single point with optical matrix elements, in VASP, 3 runs (140 atoms): 460 to 863 s each on 32 vCPUs (AMD EPYC).", "LDA single point with optical matrix elements, in VASP, 3 runs (140 atoms): 600 to 905 s each on 32 vCPUs (AMD EPYC)."]}